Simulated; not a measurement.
{"formula": "Rb2TeI6", "space_group": "Fm-3m", "property": "the gap, split-off energies, and Rashba and valley splittings of an insulator", "method": {"name": "a study of the band edges with spin–orbit coupling, starting from the crystal as relaxed in r²SCAN+rVV10", "program": "dft", "settings": {"functional": "r2SCAN"}, "run_in": "r²SCAN with spin–orbit coupling", "as_run": ["The DFT code calculated the crystal again in r²SCAN with spin–orbit coupling, self-consistently and with no atom moved."], "in_general": "The DFT code finds the band edges self-consistently with spin–orbit coupling, on the ground state's structure. A Rashba or other linear coefficient is half the slope at which the spins' branches part, from where time reversal joins them. In r²SCAN, split-off energies lie typically 5% under the measurements in Carrier and Wei (arXiv:cond-mat/0403409). One giant Rashba splitting matches Sakano's photoemission (arXiv:1205.3005). The gaps are too narrow. The DFT code gives the levels and spins. Our own scripts take their differences and slopes, and take the crystal field out of a split-off energy by Hopfield's model."}, "notes": ["The DFT code calculated the crystal again in r²SCAN with spin–orbit coupling, self-consistently and with no atom moved.", "The crystal has an inversion, which with time reversal keeps every level twofold, so no band's spins are split."], "values": {"band_gap_with_spin–orbit_coupling_in_r²SCAN_in_eV": 1.19, "split-off_energy_of_the_valence_edge_in_r²SCAN_in_eV": 0.511, "spin_splitting_at_the_valence_edge_in_r²SCAN_in_meV": 0, "linear_coefficient_of_the_valence_edge's_spin_splitting_in_r²SCAN_in_eV_Å": 0, "share_of_Rashba's_pattern_in_the_valence_edge's_spins_in_r²SCAN_in_%": 0, "share_of_the_valence_edge's_spins_on_one_axis_in_r²SCAN_in_%": null, "overall_share_of_the_valence_edge's_spins_on_one_axis_in_r²SCAN_in_%": null, "split-off_energy_of_the_conduction_edge_in_r²SCAN_in_eV": null, "spin_splitting_at_the_conduction_edge_in_r²SCAN_in_meV": 0, "linear_coefficient_of_the_conduction_edge's_spin_splitting_in_r²SCAN_in_eV_Å": 0, "share_of_Rashba's_pattern_in_the_conduction_edge's_spins_in_r²SCAN_in_%": 0, "share_of_the_conduction_edge's_spins_on_one_axis_in_r²SCAN_in_%": null, "overall_share_of_the_conduction_edge's_spins_on_one_axis_in_r²SCAN_in_%": null, "valley_splitting_of_the_valence_edge_in_r²SCAN_in_meV": 0}, "structure": {"cell": {"a": 11.579}, "sites": [["Rb", "8c", 0.25, 0.25, 0.25], ["Te", "4a", 0, 0, 0], ["I", "24e", 0.2535, 0, 0]], "relaxed_in": "r²SCAN+rVV10", "starting_structure": "a calculated one from the Materials Cloud three-dimensional crystals database, as copied in the data set Massive Atomic Diversity"}, "notes_on_the_results": {"notes": ["Band gap with the coupling: 1.19 eV, indirect, from Γ to L, against 1.41 eV without it.", "Without the coupling, the valence edge at Γ is a threefold level. With it, the edge there is fourfold, counting spins, and a twofold level lies 511 meV lower, which is the split-off energy.", "Without the coupling, the conduction edge isn't a threefold level that lies clear of the other bands, so it gets no split-off energy."]}, "run_times": {"this_calculation": ["r²SCAN single point, 2 runs (9 atoms): 5 s (3×3×3 k-mesh) and 7 s (5×5×5 k-mesh) on 4 vCPUs (AMD EPYC).", "r²SCAN single point with band energies, 2 runs (9 atoms, 3×3×3 k-mesh): 6 s (bands at 16 k-points) and 8 s (bands at 22 k-points) on 4 vCPUs (AMD EPYC).", "r²SCAN+SOC single point with band energies (9 atoms, 3×3×3 k-mesh, with a search for the band edges over many further k-points): 8 s on 16 vCPUs (AMD EPYC).", "Together these used 3.9 vCPU-minutes."]}}